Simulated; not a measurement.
{"molecule": "SbMe2Ph", "what": "How dimethyl(phenyl)antimony ionises, takes up an electron and breaks into ions, in the gas", "formula": "C8H11Sb", "ligands": {"Me": "methyl", "Ph": "phenyl"}, "about": "Each species is calculated as one molecule in vacuum, in its lowest form found. Molecules are chosen to fill series, and some have never been made.", "series": ["The ions of MMe2Ph, in the gas", "The ions of SbPhX2, in the gas", "The ions of SbMe2X, in the gas", "Ions by the loss of Me from MMe2Ph, in the gas", "Ions by the loss of X from SbPhX2, in the gas", "Ions by the loss of Me from SbMe2X, in the gas", "Ions by the loss of Ph from MMe2Ph, in the gas", "Ions by the loss of Ph from SbPhX2, in the gas", "Ions by the loss of X from SbMe2X, in the gas"], "method": {"program": "PySCF 2.15.1, with density fitting. Our own code converges most of its orbitals, by direct minimisation, moves the atoms, and does some of its sums in a faster order.", "structures": "Relaxed in ωB97X-D3(BJ) and def2-TZVP (def2-SVP on C and H past 12 atoms), with core potentials beyond Kr, and with diffuse s and p functions for an anion. Differences of its forces gave the harmonic vibrations. Hirshfeld's charges and spins rest on spherical, spin-restricted Hartree–Fock atoms in their ground configurations, with fractional fillings.", "search": "A neutral's shapes, conformers and spins were searched with the learned potential OrbMol-v2, and then with DFT. Each ion was relaxed in its likely spins, first in def2-SVP, from the neutral's structure, from forms that the potential proposed and, with up to 8 atoms, from stretched and bent ones. It's the lowest form that any start reached, even if its bonds changed. Other isomers weren't searched for, and may lie lower.", "energies": "Differences of single points on those structures, with all electrons and scalar relativity (X2C), in x2c-TZVPPall with diffuse s, p and d functions (on H, x2c-TZVPall with a diffuse s). Each electronic state is the lowest found in ωB97X-D3(BJ), and the other methods start from it. Open shells are unrestricted, and so is a singlet where that was found to lower it. The main method is ωB97M-V, whose VV10 term is added after convergence, and B2GP-PLYP is a double hybrid. Each species has the spin that is lowest in ωB97M-V, unless all three other functionals put another lower. PBE0, and r²SCAN more so, tend to spread a hole or an extra electron too widely, which makes such ions too stable. An anion counts only if it holds its electron, in ωB97M-V and at its own structure, since the energy of one that doesn't depends on the basis.", "CCSD(T)": "On BHandHLYP's determinant of the same state, in x2c-QZVPPall with diffuse s to f functions (on H, x2c-TZVPPall with diffuse s and p). The empty orbitals are cut to the natural ones with fillings over about 10⁻⁴, and MP2 adds the rest. The valence is correlated, with the outer core of groups 1 to 12 and the filled d shell of groups 13 and 14. It isn't extrapolated to a complete basis.", "shared_terms": "Every method's value includes the same spin–orbit shift, from two-component X2C with Boettger's screening, in a split-valence basis, with 30% exact and 70% non-collinear Slater exchange, whose spin part is scaled where a transition metal's spin would otherwise change. In tests that scaling itself lowered a state by up to 0.14 eV (2% of an ionisation energy), and which states had it isn't recorded. The shift can also miss much of a degenerate level's lowering, which matters most in small radicals of heavy metals. Adiabatic values and thresholds are for 0 K, with the same unscaled zero-point energies. Vertical ones have none. An affinity is positive where the anion lies below the neutral.", "neutrals_whose_search_was_refined_in_PBE0-D3(BJ)_in_dft": ["SbMe2Ph", "CH3", "SbMe2", "Ph"]}, "checks_against_measurements": ["On 58 measured vertical ionisation energies of main-group molecules (all closed-shell, and mostly halides, hydrides and organics), ωB97M-V is off by a mean of 0.14 eV (1.3%), which passes the limit of 3% that was set beforehand, as do its trends. It had no case like this one, so this counts as unchecked.", "On 34 measured adiabatic ionisation energies of main-group molecules (mostly small hydrides, halides and alkyls, and none of Ga, In, Sn or Zn), ωB97M-V is off by a mean of 0.16 eV (1.6%), which passes the limit of 3% that was set beforehand, as do its trends. It had no case like this one, so this counts as unchecked.", "On 16 measured thresholds of dissociative ionisation (of halomethanes, three hydrides and three carbonyls), ωB97M-V is off by a mean of 0.25 eV (2.1%), which passes the limit of 3% that was set beforehand, as do its trends. It had no case like this one, so this counts as unchecked.", "Vertical affinities and the other thresholds have no check of their own."], "check_of_the_search": "120 of these molecules, of up to 25 atoms, were drawn at random and calculated again from other starts, with twice the search. Of 63 main-group ones, 59 kept their ionisation energies and adiabatic affinity within 0.05 eV (about 0.5% of an ionisation energy), and in 1 a value changed by over 0.2 eV or only one search found the ion. Of 57 with a transition metal, 54 kept their ionisation energies and adiabatic affinity within 0.05 eV (about 0.5% of an ionisation energy), and in none a value changed by over 0.2 eV or only one search found the ion.", "check_in_a_second_code": "Psi4 1.11 repeated ωB97M-V's single points for 56 small molecules drawn at random, from its own first guess and with no search for the electronic state. Of 99 adiabatic ionisation energies and affinities, 88 agree within 0.02 eV (about 0.2% of an ionisation energy, or 1% of an affinity), and 9 differ by over 0.1 eV. In 8 of those Psi4's total energies are the higher, as they would be if it stopped in a higher state. The median difference is 0.3 meV. ", "ionisation": {"vertical_ionisation_energy": {"eV": {"ωB97M-V": 8.34, "PBE0-D3(BJ)": 8.24, "r²SCAN-D4": 8.19, "B2GP-PLYP-D3(BJ)": 8.3, "CCSD(T)": 8.36}, "agreement": "They agree on its sign, and span 0.17 eV (2% of ωB97M-V's).", "of_which_eV": {"spin–orbit": -0.01}}, "adiabatic_ionisation_energy": {"eV": {"ωB97M-V": 7.68, "PBE0-D3(BJ)": 7.54, "r²SCAN-D4": 7.52, "B2GP-PLYP-D3(BJ)": 7.65, "CCSD(T)": 7.73}, "agreement": "They agree on its sign, and span 0.21 eV (3% of ωB97M-V's).", "of_which_eV": {"zero-point": 0.01, "spin–orbit": 0.0}}, "the_ion's_relaxation_from_the_neutral's_structure_in_ωB97M-V_eV": -0.67, "the_orbital_that_is_emptied_in_ωB97M-V": {"percent_on": {"Sb 5p": 59, "C 2p": 17, "Sb 5s": 15, "H 1s": 5}, "rms_radius_Å": 1.9, "without_that_electron_it_is_a": "doublet"}}, "attachment": {"notes": ["At the neutral's structure, SbMe2Ph⁻ isn't bound in these calculations, so no vertical affinity is given.", "No form of SbMe2Ph⁻ was found that holds its electron and lies less than 1 eV above SbMe2Ph, in ωB97X-D3(BJ) and without zero-point energy."]}, "breaking": {"a_threshold_is": "The least energy that an electron has to bring, for two parts at rest in their lowest forms. An ion can appear later than that, since no barrier or rate of breaking is calculated, and attachment happens only at the molecule's resonances, which aren't calculated either. A negative threshold means that the step gives out energy. To break a bond into neutrals or an ion pair, an electron usually has to excite the molecule first, which can take several eV more than the energy given. Only the breaks that are listed were calculated, and another, such as one within a ligand or the loss of H2 or HX, may need less.", "breaks": [{"parts": [{"species": "SbMePh", "name": "methyl(phenyl)antimony", "spins": {"SbMePh": "doublet", "SbMePh⁺": "singlet", "SbMePh⁻": "singlet"}, "in_ωB97M-V_eV": {"adiabatic ionisation energy": 7.07, "adiabatic electron affinity": 1.21}}, {"species": "CH3", "name": "methyl radical", "spins": {"CH3": "doublet", "CH3⁺": "singlet", "CH3⁻": "singlet"}, "in_ωB97M-V_eV": {"adiabatic ionisation energy": 9.74, "adiabatic electron affinity": 0.05}}], "thresholds": [{"bond dissociation energy at 0 K": "SbMe2Ph → SbMePh + CH3", "eV": {"ωB97M-V": 2.47, "PBE0-D3(BJ)": 2.4, "r²SCAN-D4": 2.21, "B2GP-PLYP-D3(BJ)": 2.44, "CCSD(T)": 2.46}, "agreement": "They agree on its sign, and span 0.26 eV (11% of ωB97M-V's).", "of_which_eV": {"zero-point": -0.19, "spin–orbit": -0.01}}, {"dissociative ionisation": "e⁻ + SbMe2Ph → SbMePh⁺ + CH3 + 2 e⁻", "eV": {"ωB97M-V": 9.54, "PBE0-D3(BJ)": 9.43, "r²SCAN-D4": 9.3, "B2GP-PLYP-D3(BJ)": 9.39, "CCSD(T)": 9.53}, "agreement": "They agree on its sign, and span 0.24 eV (3% of ωB97M-V's).", "of_which_eV": {"zero-point": -0.19, "spin–orbit": -0.02}, "dissociation_energy_of_SbMe2Ph⁺_into_these_in_ωB97M-V_eV": 1.86}, {"dissociative ionisation": "e⁻ + SbMe2Ph → SbMePh + CH3⁺ + 2 e⁻", "eV": {"ωB97M-V": 12.21, "PBE0-D3(BJ)": 12.39, "r²SCAN-D4": 12.37, "B2GP-PLYP-D3(BJ)": 12.21, "CCSD(T)": 12.26}, "agreement": "They agree on its sign, and span 0.18 eV (1% of ωB97M-V's).", "of_which_eV": {"zero-point": -0.15, "spin–orbit": -0.01}, "dissociation_energy_of_SbMe2Ph⁺_into_these_in_ωB97M-V_eV": 4.53}, {"dissociative attachment": "e⁻ + SbMe2Ph → SbMePh⁻ + CH3", "eV": {"ωB97M-V": 1.26, "PBE0-D3(BJ)": 1.19, "r²SCAN-D4": 0.97, "B2GP-PLYP-D3(BJ)": 1.2, "CCSD(T)": 1.16}, "agreement": "They agree on its sign, and span 0.29 eV (23% of ωB97M-V's).", "of_which_eV": {"zero-point": -0.24, "spin–orbit": -0.01}}, {"dissociative attachment": "e⁻ + SbMe2Ph → SbMePh + CH3⁻", "eV": {"ωB97M-V": 2.42, "PBE0-D3(BJ)": 2.48, "r²SCAN-D4": 2.34, "B2GP-PLYP-D3(BJ)": 2.49, "CCSD(T)": 2.4}, "agreement": "They agree on its sign, and span 0.15 eV (6% of ωB97M-V's).", "of_which_eV": {"zero-point": -0.22, "spin–orbit": -0.01}}, {"ion pair": "e⁻ + SbMe2Ph → SbMePh⁺ + CH3⁻ + e⁻", "eV": {"ωB97M-V": 9.49, "PBE0-D3(BJ)": 9.5, "r²SCAN-D4": 9.43, "B2GP-PLYP-D3(BJ)": 9.43, "CCSD(T)": 9.47}, "agreement": "They agree on its sign, and span 0.07 eV (1% of ωB97M-V's).", "of_which_eV": {"zero-point": -0.22, "spin–orbit": -0.02}}]}, {"parts": [{"species": "SbMe2", "name": "dimethylantimony", "spins": {"SbMe2": "doublet", "SbMe2⁺": "singlet", "SbMe2⁻": "singlet"}, "in_ωB97M-V_eV": {"adiabatic ionisation energy": 7.47, "adiabatic electron affinity": 0.84}}, {"species": "Ph", "name": "phenyl radical", "spins": {"Ph": "doublet", "Ph⁺": "singlet", "Ph⁻": "singlet"}, "in_ωB97M-V_eV": {"adiabatic ionisation energy": 8.08, "adiabatic electron affinity": 1.12}}], "thresholds": [{"bond dissociation energy at 0 K": "SbMe2Ph → SbMe2 + Ph", "eV": {"ωB97M-V": 2.96, "PBE0-D3(BJ)": 2.88, "r²SCAN-D4": 2.7, "B2GP-PLYP-D3(BJ)": 3.02, "CCSD(T)": 3.0}, "agreement": "They agree on its sign, and span 0.32 eV (11% of ωB97M-V's).", "of_which_eV": {"zero-point": -0.12, "spin–orbit": -0.01}}, {"dissociative ionisation": "e⁻ + SbMe2Ph → SbMe2⁺ + Ph + 2 e⁻", "eV": {"ωB97M-V": 10.44, "PBE0-D3(BJ)": 10.4, "r²SCAN-D4": 10.31, "B2GP-PLYP-D3(BJ)": 10.5, "CCSD(T)": 10.49}, "agreement": "They agree on its sign, and span 0.19 eV (2% of ωB97M-V's).", "of_which_eV": {"zero-point": -0.13, "spin–orbit": -0.03}, "dissociation_energy_of_SbMe2Ph⁺_into_these_in_ωB97M-V_eV": 2.76}, {"dissociative ionisation": "e⁻ + SbMe2Ph → SbMe2 + Ph⁺ + 2 e⁻", "eV": {"ωB97M-V": 11.04, "PBE0-D3(BJ)": 11.13, "r²SCAN-D4": 10.94, "B2GP-PLYP-D3(BJ)": 11.19, "CCSD(T)": 11.24}, "agreement": "They agree on its sign, and span 0.30 eV (3% of ωB97M-V's).", "of_which_eV": {"zero-point": -0.17, "spin–orbit": -0.01}, "dissociation_energy_of_SbMe2Ph⁺_into_these_in_ωB97M-V_eV": 3.36}, {"dissociative attachment": "e⁻ + SbMe2Ph → SbMe2⁻ + Ph", "eV": {"ωB97M-V": 2.13, "PBE0-D3(BJ)": 2.1, "r²SCAN-D4": 1.94, "B2GP-PLYP-D3(BJ)": 2.23, "CCSD(T)": 2.1}, "agreement": "They agree on its sign, and span 0.29 eV (14% of ωB97M-V's).", "of_which_eV": {"zero-point": -0.15, "spin–orbit": -0.01}}, {"dissociative attachment": "e⁻ + SbMe2Ph → SbMe2 + Ph⁻", "eV": {"ωB97M-V": 1.84, "PBE0-D3(BJ)": 1.97, "r²SCAN-D4": 1.85, "B2GP-PLYP-D3(BJ)": 1.96, "CCSD(T)": 1.89}, "agreement": "They agree on its sign, and span 0.13 eV (7% of ωB97M-V's).", "of_which_eV": {"zero-point": -0.18, "spin–orbit": -0.01}}, {"ion pair": "e⁻ + SbMe2Ph → SbMe2⁺ + Ph⁻ + e⁻", "eV": {"ωB97M-V": 9.32, "PBE0-D3(BJ)": 9.48, "r²SCAN-D4": 9.45, "B2GP-PLYP-D3(BJ)": 9.44, "CCSD(T)": 9.38}, "agreement": "They agree on its sign, and span 0.16 eV (2% of ωB97M-V's).", "of_which_eV": {"zero-point": -0.2, "spin–orbit": -0.03}}]}], "notes": ["In ωB97M-V the lowest dissociative ionisation here is e⁻ + SbMe2Ph → SbMePh⁺ + CH3 + 2 e⁻, at 9.54 eV. It's the lowest in the other methods too.", "In ωB97M-V the lowest dissociative attachment here is e⁻ + SbMe2Ph → SbMePh⁻ + CH3, at 1.26 eV. It's the lowest in the other methods too."]}, "structures": [{"species": "SbMe2Ph", "spin": "singlet", "in_ωB97X-D3(BJ)": {"parts": [{"part": "Sb", "count": 1, "Hirshfeld_charge_e": 0.28}, {"part": "Me", "count": 2, "distances_Å": {"Sb–C": 2.14}, "Hirshfeld_charge_e": -0.09}, {"part": "Ph", "count": 1, "distances_Å": {"Sb–C": 2.134}, "Hirshfeld_charge_e": -0.11}], "angles_degrees": {"C–Sb–C": [95, 96]}, "zero_point_energy_eV": 4.478, "atoms_Å": "Sb 0.000 0.000 0.000; C -1.889 -0.111 1.000; H -1.793 -0.734 1.901; H -2.636 -0.567 0.335; H -2.233 0.891 1.292; C 0.895 1.279 1.463; H 1.849 1.671 1.082; H 1.091 0.708 2.383; H 0.231 2.123 1.700; C -1.208 2.720 -0.926; C -1.556 3.718 -1.837; C -1.251 3.565 -3.192; C -0.598 2.412 -3.630; C -0.252 1.416 -2.712; C -0.552 1.556 -1.351; H -1.454 2.857 0.132; H -2.068 4.620 -1.490; H -1.524 4.347 -3.907; H -0.357 2.287 -4.690; H 0.261 0.515 -3.067"}}, {"species": "SbMe2Ph⁺", "spin": "doublet", "⟨S²⟩_in_ωB97M-V": 0.76, "starts_relaxed": {"by the learned potential": 22, "by DFT": 2}, "in_ωB97X-D3(BJ)": {"parts": [{"part": "Sb", "count": 1, "Hirshfeld_charge_e": 0.63, "Hirshfeld_spin": 0.64}, {"part": "Me", "count": 2, "distances_Å": {"Sb–C": 2.104}, "Hirshfeld_charge_e": 0.09, "Hirshfeld_spin": 0.1}, {"part": "Ph", "count": 1, "distances_Å": {"Sb–C": 2.064}, "Hirshfeld_charge_e": 0.18, "Hirshfeld_spin": 0.17}], "angles_degrees": {"C–Sb–C": [109]}, "zero_point_energy_eV": 4.484, "atoms_Å": "Sb 0.000 0.000 0.000; C -1.167 -0.065 1.750; H -0.817 -0.890 2.384; H -2.222 -0.216 1.489; H -1.037 0.898 2.267; C 2.022 0.210 0.545; H 2.653 0.200 -0.353; H 2.302 -0.619 1.208; H 2.122 1.172 1.070; C -1.891 2.099 -1.057; C -2.254 3.229 -1.784; C -1.304 3.889 -2.571; C 0.014 3.425 -2.638; C 0.391 2.296 -1.916; C -0.560 1.648 -1.108; H -2.640 1.584 -0.447; H -3.283 3.596 -1.742; H -1.596 4.773 -3.144; H 0.748 3.944 -3.260; H 1.422 1.935 -1.977"}}], "run_times": ["ωB97X-D3(BJ) relaxations of a neutral species, with its vibrations, and its single points in four functionals and with spin–orbit coupling, and its ions at that structure, its Hartree–Fock orbitals and its dipole in small fields, in PySCF, 2 runs (16 to 20 atoms): 716 to 1,080 s each on 8 vCPUs (AMD EPYC).", "CCSD(T) in a quadruple-zeta basis, in PySCF, 3 runs (20 atoms): 2,100 to 13,482 s each on 32 vCPUs (AMD EPYC, Intel Xeon).", "search over the ions' shapes, conformers and spins, with the learned potential OrbMol-v2, 5 runs (4 to 20 atoms): 24 to 79 s each on 4 vCPUs (AMD EPYC, Intel Xeon).", "ωB97X-D3(BJ) relaxations of a cation, with its vibrations, and its single points in four functionals and with spin–orbit coupling, in PySCF, 2 runs (16 to 20 atoms): 951 to 1,451 s each on 8 vCPUs (AMD EPYC).", "ωB97X-D3(BJ) relaxations of an anion, in PySCF (20 atoms): 842 s on 8 vCPUs (Intel Xeon).", "search over shapes, conformers and spins, with the learned potential OrbMol-v2 (16 atoms): 31 s on 4 vCPUs (AMD EPYC).", "CCSD(T) in a quadruple-zeta basis, in PySCF, 6 runs (16 atoms): 603 to 5,322 s each on 16 vCPUs (AMD EPYC, Intel Xeon).", "ωB97X-D3(BJ) relaxations of an anion, with its vibrations, and its single points in four functionals and with spin–orbit coupling, in PySCF (16 atoms): 944 s on 8 vCPUs (Intel Xeon).", "ωB97X-D3(BJ) relaxations of a neutral species, with its vibrations, and its single points in four functionals and with spin–orbit coupling, and its ions at that structure, its Hartree–Fock orbitals and its dipole in small fields, in PySCF, 3 runs (4 to 11 atoms): 35 to 1,164 s each on 4 vCPUs (AMD EPYC).", "CCSD(T) in a quadruple-zeta basis, in PySCF, 6 runs (4 to 9 atoms): 9 to 308 s each on 4 vCPUs (AMD EPYC).", "ωB97X-D3(BJ) relaxations of a cation, with its vibrations, and its single points in four functionals and with spin–orbit coupling, in PySCF, 3 runs (4 to 11 atoms): 17 to 620 s each on 4 vCPUs (AMD EPYC).", "ωB97X-D3(BJ) relaxations of an anion, with its vibrations, and its single points in four functionals and with spin–orbit coupling, in PySCF, 3 runs (4 to 11 atoms): 29 to 691 s each on 4 vCPUs (AMD EPYC, Intel Xeon).", "CCSD(T) in a quadruple-zeta basis, in PySCF, 6 runs (11 atoms): 66 to 572 s each on 8 vCPUs (AMD EPYC)."]}